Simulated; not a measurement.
{"material": "Y₂C on 4H-SiC(0001)", "family": "contacts to silicon carbide", "design": {"semiconductor": "4H-SiC", "face": "(0001)", "contact": "Y2C"}, "name": "Y₂C on 4H-SiC(0001)", "semiconductor": "4H-SiC", "semiconductor_face": "(0001)", "contact": "Y2C", "contact_structure": "relaxed from COD 1531888", "contact_space_group": "R-3m", "spin": "none, so any magnetic order is left out", "terminating_element": null, "segregated_element": null, "method": "Periodic cells of alternating semiconductor and contact, each with two interfaces and its own orientation of the contact, which takes the strain. The learned potential PET-MAD chose each cell's endings and arrangement. Our DFT code then relaxed all but the semiconductor's middle in r²SCAN (PAW, 480 eV). A barrier joins r²SCAN's Fermi level to the bulk's HSE06 band edges through the electrostatic potential in that middle, with spin–orbit coupling in the valence edge. It is the named face's, and the interface energy is the mean of that face's and the opposite one's. The interface energy is against the bulk semiconductor and the strained contact, whose strain energy is the learned potential's, at the chemical potentials given, which are in the middle of any range that is left free, and against the pure element for any added atoms. That with no reservoir has each cell at the potentials that favour it least, of those that the two crystals allow. A relaxation has settled once its forces are under 0.12 eV/Å and the next step promises under 0.03 eV, or once they are under 0.35 eV/Å and two steps have gained under 0.03 eV.", "check_against_measurements": {"summary": "This method failed its comparison with measurements on such contacts. Against 8 published barriers of cleanly laid or reacted contacts on bare 6H-SiC, it was 0.39 eV off (root mean square), and 0.18 eV too high on average. Seven more, on oxygen-covered 3C-SiC, were 0.71 eV too low. Over all 15, the difference between two contacts was 0.51 eV off, which is worse than the 0.41 eV of predicting none, and had the right sign in only 12 of 23 pairs that differ by 0.2 eV or more. Most compounds, and interface energies, are unchecked. The calculated gaps are 0.11 to 0.14 eV under the measured ones in Hara's thesis (Kyoto University). So these values are this method's, and aren't known to be a real contact's.", "properties": {}}, "notes": ["with one cell, the barrier is that of the arrangement found, and another search could give a different one", "on this polar face the barrier is rough, as the potential's slope in the semiconductor's middle is followed in a straight line to the face", "every interface is clean and at 0 K; the search lets the outer 3 to 4 Å of each crystal mix, which for a reactive metal can take up most or all of the contact, as that may be only 11 Å thick", "the search is short and can miss the lowest arrangement, and the barriers have no image lowering or band bending", "the k-mesh is shifted to leave out the zone's centre, so states at a band's very edge aren't sampled; a negative barrier means that the Fermi level lies in the band, and its size is rough", "VASP supplied the band edges' small steps from the k-mesh to the true extrema, and the spin–orbit shift", "the search could add or remove outer atoms, so the element that meets the contact needn't be the one that usually ends this face"], "electron_barrier_eV": 1.99, "hole_barrier_eV": 1.14, "hse06_band_gap_eV": 3.14, "interface_energy_J_per_m2": 0.84, "interface_energy_with_no_reservoir_J_per_m2": 0.84, "values_are": "means over the cells", "cells_without_a_result": 0, "barrier_standard_error_eV": 0.27, "barrier_standard_error_is": "from the 0.27 eV by which such a contact's cells usually scatter", "chemical_potentials_against_the_elements_eV": {"Si": -0.36, "C": -0.36, "Y": -0.53}, "cells": [{"contact_face": "(0001)", "contact_strains_percent": [-1.8, -1.8], "area_angstrom2": 32.8, "formula": "C41Si32Y18", "electron_barrier_eV": 1.99, "hole_barrier_eV": 1.14, "interface_energy_J_per_m2": 0.84, "rough_electron_barrier_at_the_opposite_face_eV": 2.4, "k_mesh": [6, 6, 1], "largest_force_eV_per_angstrom": 0.106, "relaxation_settled": true, "thickest_mixed_layer_angstrom": 0.0, "contact_atoms": 27, "contact_atoms_over_3.6_angstrom_from_the_semiconductors": 21, "structure_from_the_learned_potential": {"lattice_angstrom": [[6.152, 0.0, 0.0], [-3.076, 5.327, 0.0], [0.99, -1.702, 38.455]], "species": ["Y", "Y", "Y", "C", "C", "C", "Y", "Y", "Y", "C", "C", "C", "C", "Si", "Si", "Si", "Si", "C", "C", "C", "C", "Si", "Si", "Si", "Si", "C", "C", "C", "C", "Si", "Si", "Si", "Si", "C", "C", "C", "C", "Si", "Si", "Si", "Si", "C", "C", "C", "C", "Si", "Si", "Si", "Si", "C", "C", "C", "C", "Si", "Si", "Si", "Si", "C", "C", "C", "C", "Si", "Si", "Si", "Si", "C", "C", "C", "C", "Si", "Si", "Si", "Si", "Y", "Y", "Y", "C", "C", "C", "Y", "Y", "Y", "Y", "Y", "Y", "C", "C", "C", "Y", "Y", "Y"], "cartesian_positions_angstrom": [[1.532, 2.65, -15.241], [-1.545, 4.425, -15.236], [4.608, 0.872, -15.223], [2.563, 0.86, -13.963], [-0.538, 2.649, -13.961], [2.563, 4.442, -13.958], [0.57, 0.918, -12.507], [3.512, 2.684, -12.505], [0.507, 4.349, -12.504], [1.534, 2.66, -10.512], [-1.522, 2.662, -10.374], [3.063, 0.015, -10.376], [3.062, 5.307, -10.373], [-1.541, 4.438, -9.797], [1.546, 4.437, -9.782], [-0.01, 1.783, -9.782], [3.067, 1.764, -9.781], [-1.539, 4.438, -7.872], [0.009, 1.774, -7.873], [1.53, 4.428, -7.873], [3.069, 1.783, -7.873], [4.612, 0.886, -7.262], [1.539, 0.882, -7.25], [-0.006, 3.549, -7.25], [3.077, 3.554, -7.25], [-0.001, 3.55, -5.346], [1.539, 0.887, -5.346], [3.076, 3.552, -5.346], [4.614, 0.887, -5.354], [1.537, 4.439, -4.732], [3.076, 1.775, -4.732], [-1.538, 4.439, -4.73], [0.0, 1.774, -4.732], [1.538, 4.44, -2.836], [3.076, 1.776, -2.836], [-1.538, 4.44, -2.836], [0.0, 1.776, -2.836], [0.0, 0.0, -2.205], [-1.538, 2.664, -2.205], [3.076, 0.0, -2.205], [1.538, 2.664, -2.205], [0.0, 0.0, -0.312], [-1.538, 2.664, -0.312], [3.076, 0.0, -0.312], [1.538, 2.664, -0.312], [1.538, 4.44, 0.312], [3.076, 1.776, 0.312], [-1.538, 4.44, 0.312], [0.0, 1.776, 0.312], [1.538, 4.44, 2.199], [3.076, 1.776, 2.199], [-1.538, 4.44, 2.199], [0.0, 1.776, 2.199], [0.0, 3.552, 2.83], [1.538, 0.888, 2.83], [3.076, 3.552, 2.83], [4.614, 0.888, 2.83], [-0.004, 3.537, 4.727], [1.555, 0.893, 4.727], [3.064, 3.565, 4.727], [4.614, 0.889, 4.739], [1.514, 4.439, 5.355], [3.086, 1.799, 5.355], [-1.538, 4.441, 5.328], [0.015, 1.757, 5.355], [-1.541, 4.442, 7.198], [0.038, 1.716, 7.258], [3.108, 1.845, 7.258], [1.46, 4.439, 7.258], [3.04, 5.237, 7.859], [-1.444, 2.684, 7.858], [3.009, 0.076, 7.86], [1.536, 2.666, 7.916], [0.574, 4.384, 10.554], [3.508, 2.636, 10.552], [0.527, 0.968, 10.553], [-1.542, 4.439, 11.92], [4.611, 0.888, 11.946], [1.536, 2.664, 12.025], [-0.536, 2.67, 13.282], [2.581, 4.454, 13.282], [2.568, 0.864, 13.282], [4.586, 0.927, 16.88], [1.51, 2.703, 16.88], [-1.566, 4.478, 16.878], [-0.543, 2.705, 18.247], [2.532, 4.48, 18.249], [2.532, 0.929, 18.246], [0.484, 4.48, 19.614], [0.486, 0.927, 19.614], [3.56, 2.703, 19.615]]}, "structure_relaxed_in_r2scan": {"lattice_angstrom": [[6.152, 0.0, 0.0], [-3.076, 5.327, 0.0], [0.993, -1.712, 38.349]], "species": ["Y", "Y", "Y", "C", "C", "C", "Y", "Y", "Y", "C", "C", "C", "C", "Si", "Si", "Si", "Si", "C", "C", "C", "C", "Si", "Si", "Si", "Si", "C", "C", "C", "C", "Si", "Si", "Si", "Si", "C", "C", "C", "C", "Si", "Si", "Si", "Si", "C", "C", "C", "C", "Si", "Si", "Si", "Si", "C", "C", "C", "C", "Si", "Si", "Si", "Si", "C", "C", "C", "C", "Si", "Si", "Si", "Si", "C", "C", "C", "C", "Si", "Si", "Si", "Si", "Y", "Y", "Y", "C", "C", "C", "Y", "Y", "Y", "Y", "Y", "Y", "C", "C", "C", "Y", "Y", "Y"], "cartesian_positions_angstrom": [[1.53, 2.65, -15.212], [-1.546, 4.424, -15.204], [4.606, 0.872, -15.193], [2.568, 0.85, -13.962], [-0.547, 2.649, -13.962], [2.569, 4.446, -13.958], [0.574, 0.938, -12.465], [3.492, 2.675, -12.463], [0.524, 4.332, -12.459], [1.537, 2.662, -10.522], [-1.494, 2.662, -10.392], [3.054, 0.039, -10.392], [3.052, 5.289, -10.388], [-1.538, 4.439, -9.792], [1.542, 4.438, -9.767], [-0.002, 1.778, -9.767], [3.073, 1.772, -9.766], [-1.538, 4.439, -7.876], [0.014, 1.768, -7.876], [1.524, 4.429, -7.876], [3.074, 1.79, -7.876], [4.614, 0.887, -7.258], [1.544, 0.882, -7.245], [-0.008, 3.548, -7.245], [3.077, 3.559, -7.246], [-0.002, 3.548, -5.348], [1.541, 0.887, -5.348], [3.074, 3.554, -5.348], [4.614, 0.887, -5.357], [1.536, 4.439, -4.729], [3.076, 1.777, -4.729], [-1.538, 4.439, -4.727], [0.001, 1.774, -4.729], [1.538, 4.44, -2.836], [3.076, 1.776, -2.836], [-1.538, 4.44, -2.836], [0.0, 1.776, -2.836], [0.0, 0.0, -2.205], [-1.538, 2.664, -2.205], [3.076, 0.0, -2.205], [1.538, 2.664, -2.205], [0.0, 0.0, -0.312], [-1.538, 2.664, -0.312], [3.076, 0.0, -0.312], [1.538, 2.664, -0.312], [1.538, 4.44, 0.312], [3.076, 1.776, 0.312], [-1.538, 4.44, 0.312], [0.0, 1.776, 0.312], [1.538, 4.44, 2.199], [3.076, 1.776, 2.199], [-1.538, 4.44, 2.199], [0.0, 1.776, 2.199], [0.0, 3.552, 2.83], [1.538, 0.888, 2.83], [3.076, 3.552, 2.83], [4.614, 0.888, 2.83], [-0.01, 3.532, 4.728], [1.56, 0.891, 4.728], [3.062, 3.571, 4.728], [4.613, 0.889, 4.741], [1.503, 4.437, 5.359], [3.089, 1.808, 5.359], [-1.538, 4.44, 5.338], [0.019, 1.749, 5.359], [-1.539, 4.441, 7.21], [0.049, 1.702, 7.26], [3.114, 1.858, 7.26], [1.448, 4.434, 7.26], [3.025, 5.213, 7.891], [-1.413, 2.68, 7.891], [3.0, 0.103, 7.891], [1.537, 2.665, 7.935], [0.58, 4.372, 10.513], [3.492, 2.637, 10.512], [0.535, 0.984, 10.512], [-1.542, 4.441, 11.926], [4.61, 0.889, 11.949], [1.534, 2.665, 12.093], [-0.554, 2.672, 13.256], [2.585, 4.469, 13.256], [2.571, 0.852, 13.256], [4.587, 0.922, 16.837], [1.511, 2.699, 16.824], [-1.565, 4.474, 16.839], [-0.537, 2.7, 18.197], [2.535, 4.474, 18.198], [2.535, 0.927, 18.196], [0.487, 4.475, 19.554], [0.488, 0.926, 19.554], [3.56, 2.7, 19.554]]}}], "run_times": ["structure search with the learned potential PET-MAD (91 atoms): 639 s on 16 vCPUs (AMD EPYC).", "r²SCAN relaxation in our DFT code (91 atoms): 96 s on 16 vCPUs (AMD EPYC).", "r²SCAN single point in our DFT code (91 atoms): 145 s on 16 vCPUs (AMD EPYC)."]}